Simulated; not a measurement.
{"formula": "Na2Y2NpS6", "space_group": "C2/m", "property": "effective masses", "method": {"name": "r²SCAN+rVV10 without spin–orbit coupling or phonons, as the bare bands' conductivity masses, averaged over each edge's carriers at 300 K", "program": "The DFT code and BoltzTraP2 26.3.1"}, "notes": ["A carrier's mass is the harmonic mean over directions.", "The distance to the next band is the least at one k-point, among the states within 0.1 eV of the edge.", "The moments are held in their order, which a real crystal may have lost at 300 K. Another order, even of nearly the same energy, can halve or double a heavy mass.", "Values are capped at 50 mₑ. A heavier mass is only rough, and the interpolation's noise can make it far too light.", "In reality an actinide's 5f bands are much changed by spin–orbit coupling and by correlation, which are left out, so the figures for any edge that is made of them are only a rough guide.", "The remaining notes are on the crystal's structure and ground state.", "A partly filled 5f shell has several states in r²SCAN, and a calculation can end in one that is up to 0.1 eV per atom above the lowest, with another gap and another ranking of the magnetic orders.", "The ground state's moments on neptunium are the spins alone, without the orbital moments that spin–orbit coupling brings. The real moments on neptunium, and their order, may be quite different, or they may vanish.", "r²SCAN puts the filled 5f levels of neptunium too high and the empty ones too low, so the real gap may be much wider than r²SCAN's.", "With spin–orbit coupling a gap in r²SCAN+rVV10 is usually too narrow, so it needn't be nearer the real one than the gap without.", "r²SCAN+rVV10 can choose the wrong magnetic order, or give one to a crystal that really has none."], "caution": "Some of these results are doubtful; see the notes after them.", "structure": {"cell": {"a": 6.89, "b": 11.896, "c": 6.941, "beta": 109.29}, "sites": [["Na", "4g", 0, 0.1689, 0], ["Y", "4h", 0, 0.3345, 0.5], ["Np", "2c", 0, 0, 0.5], ["S", "4i", 0.2499, 0, 0.2741], ["S", "8j", 0.2379, 0.1662, 0.7255]], "relaxed_in": "r²SCAN+rVV10", "starting_structure": "a calculated one from the Alexandria database"}, "values": {"electron_mass_mₑ": 4.3, "electron_masses_by_direction_mₑ": {"along b": 1.9, "along a": 6.1, "normal to the ab plane": "over 50"}, "electron_density_of_states_mass_mₑ": 6.9, "effective_density_of_conduction_states_at_300_K_per_cm3": 4.5e+20, "distance_to_the_next_conduction_band_of_its_spin_eV": 0.0, "hole_mass_mₑ": 11, "hole_masses_by_direction_mₑ": {"along a": 5.0, "along b": 22, "normal to the ab plane": "over 50"}, "hole_density_of_states_mass_mₑ": 12, "effective_density_of_valence_states_at_300_K_per_cm3": 1e+21, "distance_to_the_next_valence_band_of_its_spin_eV": 0.0}, "ground_state": {"method": "r²SCAN+rVV10", "program": "dft", "energy_above_hull_meV_per_atom": 34, "magnetic_order": "antiferromagnetic"}, "notes_on_the_results": {"notes": ["Electrons: 1.85 mₑ along b, 6.12 along a and 630 normal to the ab plane, with a harmonic mean of 4.26. Their density-of-states mass, with all bands and valleys, is 6.88 mₑ. At the edge's own wavevector, the next band of its spin lies 0.10 eV higher. Among the states within 0.1 eV of the edge, that vertical distance falls to zero.", "Holes: 5.00 mₑ along a, 22.4 along b and 57 normal to the ab plane, with a harmonic mean of 11.4. Their density-of-states mass, with all bands and valleys, is 11.9 mₑ. At the edge's own wavevector, the next band of its spin lies 0.13 eV lower. Among the states within 0.1 eV of the edge, that vertical distance falls to zero.", "The gap of these bands, 1.52 eV, is well under HSE06's, 2.97, so their edges may be other states than the real ones, or have other shapes.", "The magnetic cell is twice as large as the crystal's primitive cell. That folds the bands, so the next band can be the same one, brought from another wavevector."], "on_the_method": {"known_error": "We have no test on magnets or on bands as narrow as its electrons' and holes', whose masses depend strongly on the functional, and whose real carriers often hop as small polarons."}}, "run_times": {"this_property": ["r²SCAN+rVV10 single point with band energies, 5 runs (22 atoms, 80 k-points, spin-polarised): from 75 s (bands at 34 k-points) to 8.5 min (bands at 228 k-points) on 16 vCPUs, summing to 27 min.", "BoltzTraP2, band interpolation and Boltzmann transport (22 atoms, 14 bands, 432 irreducible k-points): 5 s on 4 vCPUs (Intel Xeon).", "Together these used 7.1 vCPU-hours."]}}